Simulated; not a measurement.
{"formula": "Li10Se4S", "space_group": "R-3m", "property": "refractive index and optical absorption", "method": {"name": "r²SCAN by independent particles, moved to HSE06's gap, without excitons, local fields, phonons or spin–orbit coupling", "program": "dft", "known_error": "In our tests on 54 crystals with direct gaps over 1.2 eV, it missed the refractive index measured below the gap by 3% on average, while Abbe numbers were about a quarter too high, and absorption near the edge was often only half the measured."}, "notes": ["The onsets share the error of HSE06's gap. In our tests on 150 semiconductors to which it gave 1 to 4 eV, HSE06 missed the measured gap by 0.3 eV on average, and was up to about 1 eV too narrow in ionic ones.", "Coordinates of k are in the reciprocal axes of the conventional cell.", "The remaining notes are on the crystal's structure and ground state.", "The gap in r²SCAN is typically 20 to 30% too narrow, by our tests."], "caution": "Some of these results are doubtful; see the notes after them.", "structure": {"cell": {"a": 4.192, "c": 51.313}, "sites": [["Li", "6c", 0, 0, 0.0479], ["Li", "6c", 0, 0, 0.1499], ["Li", "6c", 0, 0, 0.2511], ["Li", "6c", 0, 0, 0.3484], ["Li", "6c", 0, 0, 0.4492], ["Se", "6c", 0, 0, 0.2005], ["Se", "6c", 0, 0, 0.3986], ["S", "3a", 0, 0, 0]], "relaxed_in": "r²SCAN", "starting_structure": "a calculated one from the Alexandria database"}, "values": {"refractive_index_at_long_wavelengths": 2.01, "electronic_permittivity": 4.04, "refractive_index_at_589_nm": 2.07, "refractive_index_at_589_nm_by_polarisation": {"across c": 2.07, "along c": 2.08}, "birefringence_at_long_wavelengths": 0.0, "birefringence_at_589_nm": 0.001, "abbe_number": 22, "onset_of_direct_absorption_at_1_per_μm_eV": 4.56, "onset_above_band_gap_eV": 0.74, "onset_of_direct_absorption_at_10_per_μm_eV": 5.23, "direct_absorption_at_589_nm_per_μm": 0, "efficiency_of_an_ideal_solar_cell_0.5_μm_thick_by_direct_absorption_percent": 0.0}, "ground_state": {"method": "r²SCAN", "program": "dft", "energy_above_hull_meV_per_atom": 4, "magnetic_order": "none"}, "notes_on_the_results": {"notes": ["Every transition is moved up by 0.36 eV, which makes the least direct gap 4.46 eV, as in HSE06. The band gap in HSE06 is 3.82 eV, and without phonons nothing is absorbed between the two.", "The transition across r²SCAN's least direct gap, at the zone-boundary point k = (0, 0.5, 1), is forbidden or nearly so: its Kane energy 2|p|²/m is under 0.01 eV. The first transition at that point whose mean Kane energy is 1 eV or more lies 0.66 eV higher.", "Some polarisation reaches 1 per μm at 4.54 eV, and at 4.62 eV all of them do, a spread of 0.08 eV. By axis, it is first reached at 4.54 eV across c and 4.62 eV along c.", "Up to 11 eV, the mean ε₂, smoothed by 0.1 eV, has peaks of 10 at 7.1 eV and 12 at 7.6 eV.", "Spin–orbit coupling, which is left out, narrows the least direct gap by 0.14 eV, and may move the onsets by as much."]}, "run_times": {"this_property": ["HSE06 single point with band energies (15 atoms, 25 k-points, bands at 3 k-points): 13 s on 16 vCPUs (Intel Xeon).", "r²SCAN single point with independent-particle optics (15 atoms, 100 k-points, 103 bands, k·p interpolation between the k-points): 69 s on 4 vCPUs (Intel Xeon).", "r²SCAN single point with independent-particle optics (15 atoms, 100 k-points, 1 k-point for the optics, 29 empty bands): 19 s on 4 vCPUs (Intel Xeon).", "Together these used 9.3 vCPU-minutes."]}}